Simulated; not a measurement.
{"formula": "Gd3Fe4AmO12", "space_group": "Pm", "property": "effective masses", "method": {"name": "r²SCAN+U without spin–orbit coupling or phonons, as the bare bands' conductivity masses, averaged over each edge's carriers at 300 K", "program": "The DFT code and BoltzTraP2 26.3.1"}, "notes": ["A carrier's mass is the harmonic mean over directions.", "The distance to the next band is the least at one k-point, among the states within 0.1 eV of the edge.", "A density-of-states mass is that of one band with both spins which would hold as many carriers.", "The moments are held in their order, which a real crystal may have lost at 300 K. Another order, even of nearly the same energy, can halve or double a heavy mass.", "Values are capped at 50 mₑ. A heavier mass is only rough, and the interpolation's noise can make it far too light.", "These masses can depend strongly on the U, and with the same U two codes differed by a quarter in one of our tests. Real carriers in such a crystal may hop as small polarons, which are left out.", "In reality an actinide's 5f bands are much changed by spin–orbit coupling and by correlation, which are left out, so the figures for any edge that is made of them are only a rough guide.", "Coordinates of k are in the reciprocal axes of the conventional cell.", "The remaining notes are on the crystal's structure and ground state.", "Nearly all the compounds of Am from which the hull is built are copies of like elements' compounds, so a missing competing phase is likelier than usual.", "A partly filled 5f shell has several states in r²SCAN, and a calculation can end in one that is up to 0.1 eV per atom above the lowest, with another gap and another ranking of the magnetic orders. In our tests against measurement, r²SCAN bound trivalent americium too weakly, by about 0.8 eV for each Am atom, and tetravalent by 0.4. So it can make americium divalent where it really isn't.", "The ground state's moments on americium are the spins alone, without the orbital moments that spin–orbit coupling brings. In trivalent americium, the usual kind, the orbital moment cancels the spin, so americium may really have no moment.", "r²SCAN puts the filled 5f levels of americium too high and the empty ones too low, so the real gap may be much wider than r²SCAN's, as it was by 1.5 to 2 eV in our tests of three dioxides.", "With spin–orbit coupling a gap in r²SCAN+U is usually too narrow, so it needn't be nearer the real one than the gap without.", "r²SCAN+U can choose the wrong magnetic order, or give one to a crystal that really has none."], "caution": "Some of these results are doubtful; see the notes after them.", "values": {"electron_mass_mₑ": 14, "electron_masses_by_direction_mₑ": {"at 4° from the normal to the bc plane": 7.5, "at 4° from c": 16, "along b": 49}, "electron_density_of_states_mass_mₑ": 6.7, "effective_density_of_conduction_states_at_300_K_per_cm3": 4.3e+20, "conduction_bottom_at": "zone-boundary point k = (0.5, 0, −0.5)", "distance_to_the_next_conduction_band_of_its_spin_eV": 0.73, "distance_to_the_conduction_bottom_of_the_other_spin_eV": 0.8, "hole_mass_mₑ": "over 50", "hole_masses_by_direction_mₑ": {"along b": "over 50", "at 3° from the normal to the bc plane": "over 50", "at 3° from c": "over 50"}, "hole_density_of_states_mass_mₑ": 16, "effective_density_of_valence_states_at_300_K_per_cm3": 1.6e+21, "valence_top_at": "Γ", "distance_to_the_next_valence_band_of_its_spin_eV": 0.01, "distance_to_the_valence_top_of_the_other_spin_eV": 1.22}, "structure": {"cell": {"a": 5.374, "b": 7.702, "c": 5.613, "beta": 90.16}, "sites": [["Gd", "1a", 0, 0, 0], ["Gd", "1a", 0.4694, 0, 0.5046], ["Gd", "1b", 0.4995, 0.5, 0.6268], ["Fe", "2c", 0.4853, 0.2482, 0.0663], ["Fe", "2c", 0.9833, 0.2493, 0.5631], ["Am", "1b", 0.9741, 0.5, 0.1183], ["O", "1a", 0.5877, 0, 0.102], ["O", "1a", 0.8819, 0, 0.5979], ["O", "1b", 0.0848, 0.5, 0.5411], ["O", "1b", 0.393, 0.5, 0.0313], ["O", "2c", 0.1799, 0.1976, 0.2631], ["O", "2c", 0.2855, 0.1956, 0.7656], ["O", "2c", 0.6765, 0.3005, 0.3713], ["O", "2c", 0.786, 0.2977, 0.8664]], "relaxed_in": "r²SCAN+U (U = 2.5 eV on Fe)", "starting_structure": "a guess, made by putting other elements into another crystal's structure, with its cell estimated from like compounds, by learned potentials and a fit to DFT's volumes"}, "ground_state": {"method": "r²SCAN+U", "program": "dft", "energy_above_hull_meV_per_atom": 7, "magnetic_order": "ferrimagnetic", "kind_of_order_is_decided_in_this_method": false}, "notes_on_the_results": {"notes": ["Holes, whose edge lies at Γ: 62 mₑ along b, 71 at 3° from the normal to the bc plane and 120 at 3° from c, with a harmonic mean of 78. Their density-of-states mass, that of one band with both spins which would hold as many carriers as all their valleys do, is 16.0 mₑ. At the edge's own wavevector, the next band of its spin lies 0.10 eV lower. Among the states within 0.1 eV of the edge, that vertical distance falls to about 0.01 eV. The other spin's edge lies about 1.22 eV lower.", "HSE06 puts the conduction bottom at zone-boundary point k = (0.5, 0.5, 0), so the electrons' masses may differ from these.", "The gap of these bands, 0.69 eV, is well under HSE06's, 3.16, so their edges may be other states than the real ones, or have other shapes.", "The remaining notes are on the crystal's structure and ground state.", "The lowest calculated mixture of competing phases rests on the fitted energy of Fe, with which that metal's compounds are usually off by 0.1 eV for each of its atoms, and seldom by over 0.3. Alloys and other metal-rich compounds of Fe are left out in r²SCAN+U, and one of them might lower the mixture.", "The magnetic order is undecided, since the lowest states are too close to rank with confidence."], "on_the_method": {"known_error": "We have no test on magnets or on bands as narrow as its electrons' and holes', whose masses depend strongly on the functional and the U, and whose real carriers often hop as small polarons."}}, "run_times": {"this_property": ["r²SCAN+U single point with band energies, 4 runs (20 atoms, 168 k-points, spin-polarised): from 4.2 min (bands at 84 k-points) to 6.5 min (bands at 320 k-points) on 16 vCPUs (Intel Xeon), summing to 23 min.", "BoltzTraP2, band interpolation and Boltzmann transport (20 atoms, 4 bands, 166 irreducible k-points): 4 s on 4 vCPUs (Intel Xeon).", "Together these used 6.1 vCPU-hours."]}}